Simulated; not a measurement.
{"what": "Modifying a surface, as before an etch: added HF, on fluorinated rutile SnO₂(110), with 4.7 terminal F and 4.7 bridging F per nm²", "coverage": "2 HF molecules in the cell, which is 1.6 per nm², or 1/3 for each (1×1) cell of the unreconstructed face", "series": "The coverage changes, through 1, 2, 4, 6 and 8 in the cell.", "method": "Plane-wave PAW DFT in our DFT code, with a smooth cutoff centred on 570 eV, a Γ-centred 2×2 mesh, a dipole correction, and Gaussian smearing of 0.02 eV, extrapolated to zero. Slabs and gases were relaxed in r²SCAN+rVV10. RPBE, rev-vdW-DF2 and HSE06 are single points on the r²SCAN+rVV10 structures and lattice, and of those only rev-vdW-DF2 has dispersion. The cell keeps the untreated lattice, so a modified layer can be strained. Energies have no zero-point, thermal or spin–orbit terms, and none is a barrier. Each slab's energy had a search for lower electronic states, spin-polarised ones included (a lighter one in HSE06). Each gas is the lowest of a few shapes, in each functional's own lowest spin, which needn't be the measured ground state.", "starting_surface": "Sn₄₈F₂₄O₈₄, over 128.8 Å². The slab was cut from the bulk crystal, with 4 trilayers, of which the lowest 2 are held. Some of the top layer's O were each exchanged for two F, at places that were sought with the learned potential PET-MAD and ranked in r²SCAN+rVV10. Its back has the same ending, which is held too. Binding on this face changes with the number of layers. On the bare slab, split water is bound about 0.1 eV (6%) more weakly than with five or six.", "search": "Basin hopping with short anneals, on the learned potentials PET-MAD-XS and PET-MAD-S (1.6), which have no spin, tried 5,061 structures, with the added atoms on the surface, in its bonds and beneath it. The surface's own atoms could move, but none was added or lost. A structure didn't count if a molecule had come off (but for a hydride that hydrogen bonds hold), if two like added atoms had bonded, if one lay among the held atoms, or if it stood over 6 Å above the starting top. DFT calculated 16 of them and relaxed 11, with PET-MAD-S choosing the optimiser's steps. The lowest in this cell needn't be the real surface's form, nor one that it can reach.", "known_errors": "This surface's values haven't been checked against measurements. On elemental metals, r²SCAN+rVV10 overbound 14 measured adatoms by a mean 12% of their bonds (0.41 eV), and RPBE erred by 5%. Against nine measured enthalpies of reactions among main-group gases, the bare electronic energies were off by a mean 2% (0.16 eV) in r²SCAN+rVV10, 8% in RPBE, 5% in rev-vdW-DF2 and 2% in HSE06. Against four of tungsten's fluorides, which also lack spin–orbit coupling, r²SCAN+rVV10 overbound by a mean 7% (0.9 eV). Removal energies haven't been checked against measurements, and aren't etch rates. They can jump by several eV between coverages, with how well the hole heals. Of about 1,600 whose remaining atoms another calculation also reached, a fifth were over 10% lower with the rest in its lowest known form. RPBE's removal energies can be far below the others'. In one test each on Si, TiN and HfO₂, relaxing the slabs in RPBE at its own volume raised them by 1, 5 and 19% (up to 0.65 eV), which closed under a fifth of that difference. A second search, twice as hard and from another seed, ended over 0.05 eV a cell above or below the first in 3 of 78 plain overlayers, and in 33 of 76 rebuilt layers. Those 33 differed by a median 3% of the mean reaction energy (0.04 eV), and four by over 10%. On the same structures and one k-point, VASP differed from our DFT code by a mean 0.7% in both 173 reaction energies (0.01 eV) and 100 removal energies (0.03 eV).", "lowest_structure_in_r²SCAN+rVV10": "The added atoms lie on the surface, and break none of its back bonds. Still whole: 2 of the 2 HF.", "reaction_energies_eV (negative is downhill)": [{"reaction": "HF(g) → HF(surface, split or whole)", "mean_from_the_starting_surface": {"r²SCAN+rVV10": -0.49, "RPBE": -0.01, "rev-vdW-DF2": -0.34, "HSE06": -0.25}, "methods_on_its_sign": "too near zero to tell", "mean_from_1_to_2_in_the_cell": {"r²SCAN+rVV10": -0.49, "RPBE": -0.01, "rev-vdW-DF2": -0.35, "HSE06": -0.26}}], "taking_off_an_atom": {"about": "The energy to take one atom of the surface into the gas, alone or with ligands from within 5 Å. PET-MAD-S ranked up to 12 unlike atoms that have enough within that reach, mostly with only their own and the nearest others, and DFT relaxed what the easiest of those left behind. That had no further search, so each value is an upper bound on its reaction's energy in this cell. A lone atom was taken from a modified site. Bonds and moves are net changes, since a like atom can drop into the hole. Only these products were tried.", "from_this_surface": [{"leaves_as": "SnF₄(g)", "its_unpaired_electrons_in_r²SCAN+rVV10": 0, "energy_eV": {"r²SCAN+rVV10": 4.27, "RPBE": 1.49, "rev-vdW-DF2": 3.23, "HSE06": 3.1}, "methods_on_the_sign": "they agree", "bonds_cut": {"Sn–O": 5, "F–H": 2, "Sn–F": 1}, "net_bonds_gained_by_the_rest": {"O–H": 1, "F–H": 1}, "its_ligands": "It had 1 of its 4 ligands, and took 3 from other atoms.", "atoms_tried": 7, "largest_move_of_the_rest_Å": 3.7}, {"leaves_as": "H₂O(g)", "its_unpaired_electrons_in_r²SCAN+rVV10": 0, "energy_eV": {"r²SCAN+rVV10": 4.2, "RPBE": 3.79, "rev-vdW-DF2": 4.0, "HSE06": 4.08}, "methods_on_the_sign": "they agree", "bonds_cut": {"Sn–O": 3, "F–H": 2}, "net_bonds_gained_by_the_rest": {"Sn–F": 4}, "its_ligands": "It had none of its 2 ligands, and took 2 from other atoms.", "atoms_tried": 1, "largest_move_of_the_rest_Å": 2.95, "with_the_rest_in_its_lowest_known_form": {"about": "Another calculation reached a lower structure of the remaining atoms, as the surface with O replaced by 2 F (1 in the cell). Getting there from this one may take several hops, which weren't calculated.", "energy_eV": {"r²SCAN+rVV10": 1.13, "RPBE": -0.16, "rev-vdW-DF2": 0.79, "HSE06": 0.7}}}]}, "the_modified_layer": {"about": "All in r²SCAN+rVV10, as means over each group. For the surface's own atoms, two numbers are the values before and after the modification. Bonds are judged by distance. A back bond joins two of the starting surface's atoms, other than H and terminal groups, and counts as broken once it's 25% longer or another atom has gone into it. ICOHP (more negative for a stronger covalent bond, and not a bond energy) and the bond order ICOBI come from our DFT code's own, still provisional projection, and compare only between bonds of the same elements. Bader's charges are left out where their basins are in doubt. Löwdin's depend on the projection, and show only trends.", "added_atoms": [{"atoms": "2 F, bonded to 1 H", "height_over_those_Å": 0.05, "Bader_charge_e": -0.76, "Löwdin_charge_e": -0.46, "F–H": {"length_Å": 0.94, "ICOHP_eV": -9.24, "ICOBI": 0.66}}, {"atoms": "2 H, bonded to 1 F", "height_over_those_Å": -0.05, "Bader_charge_e": 0.75, "Löwdin_charge_e": 0.49, "H–F": {"length_Å": 0.94, "ICOHP_eV": -9.24, "ICOBI": 0.66}}], "lowest_and_highest_added_atom_over_the_starting_top_Å": [0.68, 0.73], "mean_distance_to_the_nearest_like_added_atom_Å": {"F": 6.47, "H": 7.07}, "broken_back_bonds_in_the_cell": 0, "held_by_hydrogen_bonds_alone": {"HF": 2}}, "levels_eV": {"about": "The edges are the highest filled and lowest empty levels on the mesh, from the vacuum over the top face. The whole slab's are often states of its untreated back, so the upper half's take only levels with a third or more of their weight above about the starting slab's middle, and can jump by 1 eV or more as a level crosses that share. They are a thin slab's, which may be surface states, and aren't the bulk's ionisation energy or electron affinity.", "edges": {"r²SCAN+rVV10": {"before": {"whole_slab": [-9.94, -7.77], "upper_half": [-9.94, -7.77]}, "after": {"whole_slab": [-9.95, -7.77], "upper_half": [-9.95, -7.77]}}, "HSE06": {"before": {"whole_slab": [-10.94, -7.65], "upper_half": [-10.94, -7.65]}, "after": {"whole_slab": [-10.95, -7.65], "upper_half": [-10.95, -7.65]}}}, "rise_of_the_vacuum_level_over_the_held_atoms'_potential": {"r²SCAN+rVV10": -0.01, "RPBE": 0.0, "rev-vdW-DF2": 0.0, "HSE06": -0.01}}, "other_structures": {"others_that_r²SCAN+rVV10_relaxed_to_within_0.01_to_0.2_eV_a_cell": 4, "some_with_other_sites_or_bonds (which needn't be the next lowest)": [{"r²SCAN+rVV10_energy_above_this_one_eV_a_cell": 0.21, "added_atoms": "2 F bonded to 1 Sn; 2 H bonded to 1 O. Broken bonds of the surface's own: 3."}]}, "structure": {"about": "Relaxed in r²SCAN+rVV10, in Cartesian Å, and without its 108 deepest atoms.", "cell": [[11.709, 0.0, 0.0], [4.018, 10.997, 0.0], [0.0, 0.0, 34.0]], "added": ["F 9.90 5.44 16.78", "F 4.60 1.73 16.78", "H 4.71 0.80 16.73", "H 10.74 5.02 16.73"], "others": ["F 8.58 10.21 16.05", "F 12.28 4.61 16.05", "F 5.94 8.27 16.05", "F 3.29 6.43 16.05", "F 7.20 0.83 16.04", "F 9.85 2.69 16.04", "F 10.50 7.43 15.28", "F 2.52 1.85 15.28", "F 7.78 5.52 15.27", "F 5.25 3.75 15.27", "F 13.09 9.17 15.26", "F 11.71 0.02 15.26", "Sn 5.94 8.26 14.15", "Sn 3.31 6.42 14.15", "Sn 7.16 0.92 14.14", "Sn 9.78 2.75 14.14", "Sn 8.56 10.08 14.13", "Sn 12.40 4.58 14.13", "O 8.03 8.08 14.09", "O 2.76 4.40 14.09", "O 7.70 2.94 14.05", "O 3.85 8.44 14.05", "O 6.49 10.27 14.04", "O 12.94 6.59 14.04", "Sn 9.18 6.41 14.04", "Sn 3.93 2.75 14.04", "O 5.09 1.10 14.02", "O 10.33 4.76 14.02", "O 5.38 6.26 14.02", "O 9.24 0.74 14.01", "O 10.63 9.91 14.01", "O 11.86 2.58 14.01", "Sn 14.41 10.09 13.95", "Sn 11.79 8.26 13.91", "Sn 1.30 0.92 13.91", "Sn 6.54 4.60 13.91", "O 7.88 5.53 12.71", "O 5.21 3.66 12.71", "O 10.46 7.32 12.71", "O 2.64 1.85 12.71", "O 13.11 9.17 12.69", "O 15.72 10.99 12.69", "O 5.94 8.26 12.07", "O 3.31 6.42 12.07", "O 7.16 0.92 12.06", "O 9.78 2.76 12.06", "O 8.56 10.08 12.05", "O 12.41 4.59 12.05"]}, "run_times": ["r²SCAN+rVV10 relaxation of the starting surface in our DFT code, with other functionals' single points (156 atoms): 1,119 s on 16 vCPUs (AMD EPYC).", "r²SCAN+rVV10 relaxations of a gas in our DFT code, with other functionals' single points, 3 runs (2 to 5 atoms): 247 to 1,851 s each on 8 vCPUs (AMD EPYC, Intel Xeon).", "relaxations with the treatment undone, on the learned potential PET-MAD-S (1.6): 71 s on 16 vCPUs (Intel Xeon).", "HSE06 single points in our DFT code, from r²SCAN+rVV10's states, 2 runs (155 to 156 atoms): 3,916 to 6,692 s each on 32 vCPUs (AMD EPYC 9755, Intel Xeon).", "basin hopping on the learned potentials PET-MAD-XS and PET-MAD-S (1.6), 2 runs (160 atoms): 2,509 to 3,663 s each on 16 vCPUs (AMD EPYC).", "r²SCAN+rVV10 relaxations of a coverage's candidates in our DFT code, with other functionals' single points (160 atoms): 8,905 s on 16 vCPUs (Intel Xeon 6975P-C).", "r²SCAN+rVV10 relaxations of the surfaces that products leave behind, in our DFT code, with other functionals' single points (155 atoms): 2,547 s on 16 vCPUs (Intel Xeon)."]}